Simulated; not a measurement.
{"formula": "Tl3Tm3NpS8", "space_group": "R-3m", "property": "refractive index and optical absorption", "method": {"name": "r²SCAN+rVV10 by independent particles, moved to HSE06's gap, without excitons, local fields, phonons or spin–orbit coupling", "program": "our DFT code", "known_error": "We have no test on magnets or with 4f electrons held in the core, and in our tests on 54 other crystals with direct gaps over 1.2 eV, it missed the refractive index measured below the gap by 3% on average."}, "notes": ["Spin–orbit coupling, which is left out, splits a partly filled f shell, and may change the gap and this spectrum markedly.", "The onsets share the error of HSE06's gap. We have no test on such magnets, and in our tests on four magnetic dioxides of actinides HSE06 missed the measured gap by 0.3 eV on average.", "The remaining notes are on the crystal's structure and ground state.", "Tm is calculated as trivalent, with its 4f electrons held in the core, so their moment and levels are left out. Its PAW file is pslibrary's, regenerated with an added f projector that was set by agreement with VASP.", "Tm's empty 4f level may really lie below the conduction band, and narrow the gap.", "A partly filled 5f shell has several states in r²SCAN, and a calculation can end in one that is up to 0.1 eV per atom above the lowest, with another gap and another ranking of the magnetic orders.", "The ground state's moments on neptunium are the spins alone, without the orbital moments that spin–orbit coupling brings. The real moments on neptunium, and their order, may be quite different, or they may vanish.", "r²SCAN puts the filled 5f levels of neptunium too high and the empty ones too low, so the real gap may be much wider than r²SCAN's.", "With spin–orbit coupling a gap in r²SCAN+rVV10 is usually too narrow, so it needn't be nearer the real one than the gap without.", "The ground state's values with spin–orbit coupling are our DFT code's without it, plus the changes that VASP finds in r²SCAN, since our DFT code can't add it with our PAW files that hold 4f electrons in the core.", "r²SCAN+rVV10 can choose the wrong magnetic order, or give one to a crystal that really has none."], "caution": "Some of these results are doubtful; see the notes after them.", "values": {"refractive_index_at_long_wavelengths": 2.45, "electronic_permittivity": 6.02, "refractive_index_at_589_nm": 2.62, "refractive_index_at_589_nm_by_polarisation": {"across c": 2.62, "along c": 2.61}, "birefringence_at_long_wavelengths": 0.005, "birefringence_at_589_nm": 0.015, "abbe_number": null, "onset_of_direct_absorption_at_1_per_μm_eV": 2.42, "onset_above_band_gap_eV": 0.61, "onset_of_direct_absorption_at_10_per_μm_eV": 3.49, "direct_absorption_at_589_nm_per_μm": 0.013, "efficiency_of_an_ideal_solar_cell_0.5_μm_thick_by_direct_absorption_percent": 7.8}, "structure": {"cell": {"a": 7.857, "c": 22.444}, "sites": [["Tl", "9d", 0.5, 0, 0.5], ["Tm", "9e", 0.5, 0, 0], ["Np", "3a", 0, 0, 0], ["S", "6c", 0, 0, 0.2683], ["S", "18h", 0.1665, 0.8335, 0.0653]], "relaxed_in": "r²SCAN+rVV10", "starting_structure": "a calculated one from the Alexandria database"}, "ground_state": {"method": "r²SCAN+rVV10", "program": "our DFT code", "energy_above_hull_meV_per_atom": 20, "magnetic_order_without_4f_moments": "antiferromagnetic"}, "notes_on_the_results": {"notes": ["Every transition is moved up by 0.77 eV, which makes the least direct gap 1.99 eV, as in HSE06. The band gap in HSE06 is 1.81 eV, and without phonons nothing is absorbed between the two.", "The transition across r²SCAN+rVV10's least direct gap is forbidden or nearly so: its Kane energy 2|p|²/m is under 0.01 eV. The first transition at that point whose mean Kane energy is 1 eV or more lies 1.41 eV higher.", "Direct absorption that is under 1 per μm, but can still matter in a thick piece, begins at the least direct gap of 1.99 eV.", "Some polarisation reaches 1 per μm at 2.38 eV, and at 2.95 eV all of them do, a spread of 0.56 eV. By axis, it is first reached at 2.41 eV across c and 2.74 eV along c. In between, the strongest absorption falls back to 0.65 per μm, at 2.64 eV.", "Up to 9 eV, the mean ε₂, smoothed by 0.1 eV, has a peak of 12 at 5.4 eV.", "Light of 589 nm lies above the direct gap, so the index there is the real part of a complex one, which we haven't tested and which can change fast with the wavelength. The mean index rises by 0.1100 from 656 to 486 nm, for an Abbe number of 14.7, which doesn't count, since the crystal absorbs at or near those wavelengths.", "Sunlight (AM1.5G) offers 19.4 mA/cm² above the band gap of 1.81 eV, of which a film 500 nm thick on a mirror, with no reflection at its front, absorbs 5.8 by direct transitions. With only the radiative loss of a perfect absorber with that gap, a film's efficiency would be 7.8%.", "In a magnet one shift for all transitions is crude, and those within an ion's own shell, which colour many such crystals, are missing. With Tl and Np, spin–orbit coupling could lower the edge by anything from almost nothing to about 1.2 eV, and no value from this spectrum is corrected for that. If p, d or f levels of Tl and Np form a band edge, spin–orbit coupling mixes them, which can brighten a weak or forbidden transition, though not one that parity forbids, and can shrink the spread between polarisations. The 4f electrons of Tm are held in the core, so every transition from or to them is missing, and the real crystal can absorb light below these onsets. r²SCAN+rVV10 misplaces the f levels of Np, so the transitions from or to them are unreliable.", "The order of its spins splits polarisations that the given structure makes alike, so the spread of the onsets is unsure, and the birefringence may owe something to that order.", "Spin–orbit coupling, which is left out, may take much of so narrow a gap or invert it, which would make this spectrum's edge false.", "The remaining notes are on the crystal's structure and ground state.", "The ground state's band edges weren't searched for again with spin–orbit coupling, so its gap with that may be too wide."]}, "run_times": {"this_property": ["Our DFT code, HSE06 single point with band energies, 2 runs (30 atoms, 15 k-points, bands at 5 k-points, spin-polarised): 9.5 to 11 min each on 32 vCPUs (AMD EPYC).", "Our DFT code, PBEsol+U single point, 2 runs (30 atoms, 4 k-points, spin-polarised): 23 s to 1.9 min each on 4 vCPUs (AMD EPYC).", "Our DFT code, PBEsol+U search for the lowest filling of the orbitals (30 atoms, 4 k-points, spin-polarised, light settings): 2.1 min on 4 vCPUs (AMD EPYC).", "Our DFT code, r²SCAN+rVV10 single point with independent-particle optics, 2 runs (30 atoms, 64 k-points, spin-polarised): 73 s (1 k-point for the optics, 100 empty bands) and 25 min (197 empty bands, k·p interpolation between the k-points) on 16 vCPUs (AMD EPYC).", "Together these used 18 vCPU-hours."]}}